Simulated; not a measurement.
{"series": "W adatoms on W(110), under strain", "what_changes": "the biaxial strain", "about": "These values are gathered from the members' own records, and the series may have further members that aren't given here. A pair of members is compared in the methods that have both. The methods disagree on it if two put it in opposite orders, each by more than any stated margin, and it's otherwise too close to tell if one is within that margin. Signs are counted likewise. A percentage is null where the mean size is within the margin. Agreement between methods doesn't show that they're right.", "quantities": [{"quantity": "barrier for hopping, in the easiest direction, in eV", "methods_and_checks": [{"for": ["3% of biaxial compression", "1.5% of biaxial compression", "1.5% of biaxial tension", "3% of biaxial tension"], "about": "Plane-wave PAW in the DFT code. Sites and paths were searched on a learned potential that was corrected to each member's first method, and were converged in every semilocal one, while any hybrid's values are single points. A barrier for hopping is the highest saddle on the lowest route that was found from the adatom's lowest site to a copy of it, less that site's energy. On flat faces, mostly of metals, r²SCAN+rVV10's barriers have a median error of 26% against 87 measurements, which misses our mark of 20%. No strained, capped, alloyed or partly covered metal was among them."}, {"for": ["no strain"], "about": "Plane-wave PAW in the DFT code. Sites and paths were searched on a learned potential that was corrected to each member's first method, and were converged in every semilocal one, while any hybrid's values are single points. A barrier for hopping is the highest saddle on the lowest route that was found from the adatom's lowest site to a copy of it, less that site's energy. On flat faces, mostly of metals, r²SCAN+rVV10's barriers have a median error of 26% against 87 measurements, which misses our mark of 20%."}], "members": [{"member": "3% of biaxial compression", "r²SCAN+rVV10": 0.946, "PBEsol": 0.924, "RPBE": 0.898}, {"member": "1.5% of biaxial compression", "r²SCAN+rVV10": 0.957, "PBEsol": 0.939, "RPBE": 0.906}, {"member": "no strain", "r²SCAN+rVV10": 0.969, "PBEsol": 0.958, "RPBE": 0.92}, {"member": "1.5% of biaxial tension", "r²SCAN+rVV10": 0.988, "PBEsol": 0.982, "RPBE": 0.94}, {"member": "3% of biaxial tension", "r²SCAN+rVV10": 1.01, "PBEsol": 1.015, "RPBE": 0.964}], "agreement": {"margin": 0.02, "all methods": {"on_each_member's_sign": {"agree": 5, "disagree": 0}, "on_each_pair's_order": {"agree": 7, "disagree": 0, "too_close_to_tell": 3}}, "PBEsol against r²SCAN+rVV10": {"on_each_member's_sign": {"agree": 5, "disagree": 0}, "on_each_pair's_order": {"agree": 7, "disagree": 0, "too_close_to_tell": 3}, "mean_difference": -0.0104, "mean_absolute_difference_as_percent_of_the_mean_size": 1.3, "mean_absolute_difference_in_changes_between_members_as_percent_of_their_mean_size": 41.5}, "RPBE against r²SCAN+rVV10": {"on_each_member's_sign": {"agree": 5, "disagree": 0}, "on_each_pair's_order": {"agree": 7, "disagree": 0, "too_close_to_tell": 3}, "mean_difference": -0.0484, "mean_absolute_difference_as_percent_of_the_mean_size": 5.0, "mean_absolute_difference_in_changes_between_members_as_percent_of_their_mean_size": 6.9}}}, {"quantity": "adsorption energy, in eV", "methods_and_checks": ["Plane-wave PAW in the DFT code. Sites and paths were searched on a learned potential that was corrected to each member's first method, and were converged in every semilocal one, while any hybrid's values are single points. An adsorption energy is from the clean slab and the free atom, and is negative where the atom binds. Against 26 measured adsorption energies of metal atoms, nearly all on metals, r²SCAN+rVV10's median error is 26% (0.53 eV; always guessing the measured median gives 15%), and it binds too strongly in 21. That misses our mark of 10%."], "members": [{"member": "3% of biaxial compression", "r²SCAN+rVV10": -6.745, "PBEsol": -7.467, "RPBE": -6.309}, {"member": "1.5% of biaxial compression", "r²SCAN+rVV10": -6.887, "PBEsol": -7.597, "RPBE": -6.42}, {"member": "no strain", "r²SCAN+rVV10": -6.984, "PBEsol": -7.724, "RPBE": -6.52}, {"member": "1.5% of biaxial tension", "r²SCAN+rVV10": -7.074, "PBEsol": -7.83, "RPBE": -6.612}, {"member": "3% of biaxial tension", "r²SCAN+rVV10": -7.142, "PBEsol": -7.901, "RPBE": -6.669}], "agreement": {"margin": 0.02, "all methods": {"on_each_member's_sign": {"agree": 5, "disagree": 0}, "on_each_pair's_order": {"agree": 10, "disagree": 0}}, "PBEsol against r²SCAN+rVV10": {"on_each_member's_sign": {"agree": 5, "disagree": 0}, "on_each_pair's_order": {"agree": 10, "disagree": 0}, "mean_difference": -0.737, "mean_absolute_difference_as_percent_of_the_mean_size": 10.6, "mean_absolute_difference_in_changes_between_members_as_percent_of_their_mean_size": 13.5}, "RPBE against r²SCAN+rVV10": {"on_each_member's_sign": {"agree": 5, "disagree": 0}, "on_each_pair's_order": {"agree": 10, "disagree": 0}, "mean_difference": 0.46, "mean_absolute_difference_as_percent_of_the_mean_size": 6.6, "mean_absolute_difference_in_changes_between_members_as_percent_of_their_mean_size": 8.1}}}]}